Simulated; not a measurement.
{"formula": "BP3N6", "space_group": "P2_1/c", "property": "electric field gradients and quadrupole couplings", "method": {"name": "r²SCAN", "program": "dft", "known_error": "In our tests on 74 crystals, 83 quadrupole couplings of various elements lay typically 10% from the measured ones, and within 25% four times in five, though small ones can be far off."}, "notes": ["The gradients are for atoms at rest. Vzz is the tensor's principal value of largest size. A coupling is the size of eQVzz/h, for the isotope's tabulated quadrupole moment Q (Stone, IAEA, INDC(NDS)-0833, 2021). A site's number counts its element's sites in the structure's order.", "The remaining notes are on the crystal's structure and ground state.", "The gap in r²SCAN is typically 20 to 30% too narrow, by our tests."], "caution": "Some of these results are doubtful; see the notes after them.", "values": {"sites": {"B": {"Vzz_1e21_V_per_m2": -0.25, "asymmetry": 0.31, "Vzz_axis": "towards a neighbouring N", "isotope": "11B", "quadrupole_coupling_size_MHz": 0.242, "highest_NQR_line_MHz": 0.123}, "P1": {"Vzz_1e21_V_per_m2": -4.26, "asymmetry": 0.23}, "P2": {"Vzz_1e21_V_per_m2": -4.56, "asymmetry": 0.21}, "P3": {"Vzz_1e21_V_per_m2": 3.32, "asymmetry": 0.99}, "N1": {"Vzz_1e21_V_per_m2": -8.25, "asymmetry": 0.34, "isotope": "14N", "quadrupole_coupling_size_MHz": 4.08, "highest_NQR_line_MHz": 3.4}, "N2": {"Vzz_1e21_V_per_m2": -7.15, "asymmetry": 0.31, "isotope": "14N", "quadrupole_coupling_size_MHz": 3.53, "highest_NQR_line_MHz": 2.92}, "N3": {"Vzz_1e21_V_per_m2": -8.34, "asymmetry": 0.26, "isotope": "14N", "quadrupole_coupling_size_MHz": 4.12, "highest_NQR_line_MHz": 3.36}, "N4": {"Vzz_1e21_V_per_m2": 5.32, "asymmetry": 0.59, "isotope": "14N", "quadrupole_coupling_size_MHz": 2.63, "highest_NQR_line_MHz": 2.36}, "N5": {"Vzz_1e21_V_per_m2": 6.06, "asymmetry": 0.2, "isotope": "14N", "quadrupole_coupling_size_MHz": 2.99, "highest_NQR_line_MHz": 2.4}, "N6": {"Vzz_1e21_V_per_m2": -7.64, "asymmetry": 0.36, "isotope": "14N", "quadrupole_coupling_size_MHz": 3.78, "highest_NQR_line_MHz": 3.17}}}, "structure": {"cell": {"a": 5.045, "b": 4.551, "c": 17.39, "beta": 106.4}, "sites": [["B", "4e", 0.2147, 0.0911, 0.3766], ["P", "4e", 0.0441, 0.0947, 0.2058], ["P", "4e", 0.2157, 0.6133, 0.036], ["P", "4e", 0.4602, 0.0888, 0.1181], ["N", "4e", 0.0548, 0.5543, 0.7946], ["N", "4e", 0.0757, 0.0154, 0.443], ["N", "4e", 0.2255, 0.068, 0.8578], ["N", "4e", 0.2878, 0.5559, 0.5372], ["N", "4e", 0.3298, 0.0498, 0.1902], ["N", "4e", 0.4909, 0.0566, 0.5947]], "relaxed_in": "r²SCAN", "starting_structure": "a calculated one from the Open Quantum Materials Database"}, "ground_state": {"method": "r²SCAN", "program": "dft", "energy_above_hull_meV_per_atom": 11, "magnetic_order": "none"}, "notes_on_the_results": {"notes": ["By Löwdin's projections, B's p orbital along the axis of Vzz holds 0.66 electrons, and the two across it 0.63 each on average. These counts move charge from anions to cations, so they compare only between sites with like neighbours, and to about 0.03 electron. In our tests an imbalance of under 0.2 electron followed the gradient poorly.", "Where the asymmetry is near 1, Vzz's sign and axis say little."]}, "run_times": {"this_property": ["r²SCAN single point with electric field gradients (40 atoms, 112 k-points): 12 s on 16 vCPUs (AMD EPYC).", "r²SCAN single point (40 atoms, 112 k-points): 22 s on 16 vCPUs (AMD EPYC).", "Together these used 9.1 vCPU-minutes."]}}